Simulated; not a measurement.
{"formula": "CaCO3", "space_group": "Pnma", "property": "relaxed structure and ground state", "method": {"name": "BLYP", "program": "dft", "in_general": "The crystal is relaxed with density functional theory in a plane-wave PAW code, using BLYP, a GGA functional, with spin. DFT starts from a learned potential's guess (PET-MAD or PET-OMat) where that lies near the starting structure, and from the starting structure too where the guess goes far. A few collinear magnetic orders are tried wherever a moment survives, and the relaxation keeps the starting symmetry unless such an order lowers it. All this is at 0 K, for perfectly ordered crystals, without zero-point energy, spin–orbit coupling, a Hubbard U or long-range dispersion forces."}, "values": {"volume_Å3_per_atom": 12.05, "density_g_per_cm3": 2.76, "formation_energy_eV_per_atom": -2.294, "band_gap_eV": 4.25, "least_direct_gap_eV": 4.25, "magnetic_order": "none"}, "structure": {"cell": {"a": 5.906, "b": 5.046, "c": 8.088}, "sites": [["Ca", "4c", 0.241, 0.25, 0.0853], ["C", "4c", 0.0798, 0.25, 0.7382], ["O", "4c", 0.0877, 0.25, 0.5788], ["O", "8d", 0.083, 0.0274, 0.8193]], "relaxed_in": "BLYP", "starting_structure": "a measured one from the Crystallography Open Database", "before_relaxation": {"space_group": "Pnma", "cell": {"a": 5.743, "b": 4.962, "c": 7.969}, "sites": [["Ca", "4c", 0.2401, 0.25, 0.085], ["C", "4c", 0.0824, 0.25, 0.7381], ["O", "4c", 0.0945, 0.25, 0.5776], ["O", "8d", 0.0873, 0.025, 0.8199]]}}, "measured": ["Measured at an unlisted temperature: a = 5.743 Å, b = 4.962 Å and c = 7.969 Å (Caspi et al., Acta Crystallographica B, 2005; COD 2100187). The relaxed volume is 6.1% larger. In the measured cell, the relaxed fractional coordinates put every atom within 0.04 Å of its measured place."], "notes_on_the_results": {"notes": ["Relaxed CaCO₃: space group Pnma, 20 atoms in the primitive cell, 12.05 Å³ per atom, 2.76 g/cm³", "Neighbours: Ca has 9 O at 2.44 to 2.72 Å. C has 3 O (1 at 1.29 and 2 at 1.30 Å). O1 has 1 C at 1.29 Å and 3 Ca (1 at 2.44 and 2 at 2.72 Å). O2 has 1 C at 1.30 Å and 3 Ca (1 at 2.49, 1 at 2.57 and 1 at 2.60 Å). The shortest Ca–C distance is 2.96 Å and Ca–Ca 3.98 Å.", "Formation energy: −2.294 eV per atom, from fcc Ca (space group Fm-3m), graphite (space group P6_3/mmc) and O₂ molecules.", "Magnetism: no moments survive from a start with parallel spins.", "Band gap (BLYP): 4.25 eV, direct, at Γ. The valence bands are as high at a point near k = (0.27, 0, 0), to within 0.01 eV. Here k is in the reciprocal axes of the conventional cell."]}, "run_times": {"this_calculation": ["BLYP single point, 2 runs (20 atoms): 7 s (180 k-points) and 11 s (54 k-points, spin-polarised) on 4 vCPUs (AMD EPYC).", "BLYP relaxation (20 atoms, 54 k-points, 16 steps): 50 s on 4 vCPUs (AMD EPYC).", "BLYP single point with band energies, 3 runs (20 atoms, 36 k-points): from 4 s (bands at 6 k-points) to 11 s (bands at 69 k-points) on 4 vCPUs (AMD EPYC), summing to 20 s.", "Together these used 5.9 vCPU-minutes."]}}